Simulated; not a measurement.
{"formula": "La4MgZn2Al", "space_group": "R-3m", "property": "plasma frequency and Fermi velocity", "method": {"name": "r²SCAN", "program": "The DFT code and BoltzTraP2 26.3.1", "known_error": "In our tests on 28 metals, its plasma frequencies missed the measured ones by 13% in the median and were mostly too high, most of all in the magnets Fe and FeSn, at 1.7 and 2.6 times the measured."}, "notes": ["BoltzTraP2 interpolated the bands from 1794 irreducible k-points. The sums over the Fermi surface are at 300 K, without spin–orbit coupling. The plasma frequency is Drude's, unscreened. All electrons are taken to have one mean free path λ, which isn't calculated. Correlations that make electrons heavier are left out."], "structure": {"cell": {"a": 5.407, "c": 26.598}, "sites": [["La", "6c", 0, 0, 0.1289], ["La", "6c", 0, 0, 0.3791], ["Mg", "3a", 0, 0, 0], ["Zn", "6c", 0, 0, 0.2566], ["Al", "3b", 0, 0, 0.5]], "relaxed_in": "r²SCAN", "starting_structure": "a calculated one from the Alexandria database"}, "values": {"plasma_frequency_eV": 3.16, "rms_fermi_velocity_1e5_m_per_s": 3.09, "resistivity_times_mean_free_path_1e-16_ohm_m2": 17.2, "lowest_plasma_frequency_eV": 2.99, "highest_plasma_frequency_eV": 3.23, "resistivity_times_mean_free_path_along_best_axis_1e-16_ohm_m2": 16.3, "resistivity_times_mean_free_path_along_worst_axis_1e-16_ohm_m2": 19.5}, "ground_state": {"method": "r²SCAN", "program": "dft", "energy_above_hull_meV_per_atom": 44, "magnetic_order": "none"}, "notes_on_the_results": {"notes": ["The plasma frequency is 3.23 eV in the ab plane and 2.99 along c, with a root mean square of 3.16. On their own k-mesh, these sums have 1.12 states per eV and atom at the Fermi level.", "The resistivity times λ is 16.3 × 10⁻¹⁶ Ω m² in the ab plane and 19.5 along c, with a harmonic mean of 17.2."]}, "run_times": {"this_property": ["r²SCAN single point with band energies (8 atoms, 242 k-points, bands at 48 k-points): 24 s on 4 vCPUs (AMD EPYC).", "r²SCAN single point with band energies, 8 runs (8 atoms, 242 k-points): from 10 s (bands at 98 k-points) to 48 s (bands at 1,794 k-points) on 16 vCPUs (AMD EPYC), summing to 3.0 min.", "BoltzTraP2, band interpolation and Boltzmann transport, 5 runs (8 atoms, 6 bands): from 3 s (98 irreducible k-points) to 21 s (1,794 irreducible k-points) on 4 vCPUs (AMD EPYC), summing to 39 s.", "Together these used 53 vCPU-minutes."]}}